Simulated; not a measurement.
{"formula": "V2IrPd", "space_group": "P4/mmm", "property": "orbital make-up of the electronic states", "method": {"name": "r²SCAN, with Löwdin's projections of the states", "program": "our DFT code", "known_error": "In our tests on 61 crystals, our DFT code and VASP agreed within 0.05 eV on a centre and 1 point on a share nine times in ten, but another choice of orbitals often changes a share by 10 to 60% of itself, and typically moves a centre by 0.1 eV, or by 0.3 for an early metal's d and 0.7 for a metal's p."}, "notes": ["Our DFT code projects the states on free atoms' orbitals, made orthogonal by Löwdin's method, and our own script averages over energy, so counts and shares are approximate.", "A shell's centre is the mean energy of the middle 80% of its filled states, over all its element's atoms, and its marks are the means around their 10% and 90% points. Its count includes its share of the bonds, so a formally empty shell has one too.", "Energies are from the Fermi level, and states are counted down to −12 eV, or −17 for V 3d. A shell may have gaps between its marks, so its centre is a mean and needn't be a level. Weight in a distant band can pull a mark far out, and the centre too.", "Densities of states are of both spins, and are converged to about 5%, except beside narrow peaks and in dips. Those at the Fermi level are averaged over about 0.1 eV, so beside a steep edge they take in its tail.", "The rest of the states lies in shells that aren't named, such as most elements' outer s, or in no orbital, as between the atoms. Most metals' empty p shells aren't projected on, so their neighbours' counts and shares take in part of that weight.", "These states are calculated without spin–orbit coupling, which would split Ir 5d.", "The remaining notes are on the crystal's structure and ground state.", "r²SCAN can give a metal moments that are too large, or that the real one lacks, and can choose the wrong order."], "values": {"filled_shells": {"V 3d": {"electrons_per_atom": 3.8, "centre_eV": -1.86, "lower_mark_eV": -4.9, "upper_mark_eV": -0.3}, "Ir 5d": {"electrons_per_atom": 7.9, "centre_eV": -3.67, "lower_mark_eV": -5.7, "upper_mark_eV": -1.3}, "Pd 4d": {"electrons_per_atom": 9.2, "centre_eV": -3.77, "lower_mark_eV": -5.2, "upper_mark_eV": -1.9}}, "states_at_the_fermi_level_per_eV_per_atom": 0.72, "mean_states_per_eV_per_atom_in_ranges_from_the_fermi_level": {"−1.5 to 0 eV": 1.05, "−0.3 to 0 eV": 0.82, "0 to 0.3 eV": 0.6, "0 to 1.5 eV": 0.96}, "shares_at_the_fermi_level_percent": {"V 3d": 69, "Ir 5d": 12, "Pd 4d": 5, "the rest": 14}, "states_at_the_fermi_level_per_eV_per_atom_of_its_element": {"V 3d": 0.99, "Ir 5d": 0.35, "Pd 4d": 0.14}}, "structure": {"cell": {"a": 2.728, "c": 7.507}, "sites": [["V", "2g", 0, 0, 0.2402], ["Ir", "1c", 0.5, 0.5, 0], ["Pd", "1d", 0.5, 0.5, 0.5]], "relaxed_in": "r²SCAN", "starting_structure": "a calculated one from the Alexandria database"}, "ground_state": {"method": "r²SCAN", "program": "our DFT code", "energy_above_hull_meV_per_atom": 77, "magnetic_order": "antiferromagnetic"}, "notes_on_the_results": {"notes": ["Within 1.5 eV of the Fermi level the density of states, per eV and atom and averaged over about 0.1 eV, is highest (1.55) at the upper end of that range. Within 1.5 eV of the Fermi level it is lowest (0.59) at +0.15 eV."]}, "run_times": {"this_property": ["Our DFT code, r²SCAN single point with density of states (8 atoms, 405 k-points, 2,601-point k-mesh for the density of states, spin-polarised): 24 s on 16 vCPUs (AMD EPYC)."]}}